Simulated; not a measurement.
{"property": "core-level binding energies and their shifts (XPS)", "surface": "amorphous InGaZnO₄ with 6.9 OH per nm²", "species": "O (oxygen atom), adsorbed whole. It is bonded to 1 Ga and 1 O of the surface. Within the slab 1 Ga–O bond opened.", "structure_from": "r²SCAN+rVV10 in our DFT code relaxed it, after a search with a learned potential. It's the lowest structure found in which the adsorbate stays whole, and its reactions, which may lead lower, weren't searched for. In that functional it lies at -2.28 eV from the clean slab and the free adsorbate.", "series": ["Core levels after adsorption of single atoms on amorphous InGaZnO₄ with 6.9 OH per nm², changing the element", "Core levels after adsorption of OHx on amorphous InGaZnO₄ with 6.9 OH per nm², changing the number of H", "Core levels after adsorption of O on hydroxylated amorphous oxides, changing the oxide"], "slab": "The slab was cut from a glass that the learned potential PET-MAD-S 1.6 quenched from the melt, and that r²SCAN+rVV10 relaxed to zero stress. Its lower part is held, and carries three split water molecules. That potential placed the water, and annealed the slab, and r²SCAN+rVV10 then chose among several forms. Here its cell has 56 O, 12 Zn, 12 In, 12 Ga and 14 H in all, on 1.16 nm², which makes 0.86 of the added species per nm². This is one patch of 1.2 nm² of one glass, whose sites differ from each other and from other patches'. The clean face is metastable, as a rearranged form of a slab of 105 atoms lies about 0.4 eV lower in r²SCAN+rVV10.", "definition": "A binding energy is the energy that takes one electron out of that atom's core shell, with the other electrons relaxed and the nuclei held, as in the main line of an X-ray photoelectron spectrum (XPS). It counts from the clean face's vacuum level, with the substrate's own lines held where they are on the clean face, as spectra are aligned in practice. A measured spectrum counts from the sample's Fermi level, and so lies several eV lower, so it's the distances between the lines here, the substrate's included, that compare with one. A shift is this line less the other, so that a positive one is a higher binding energy. Its initial-state part is the change in the depth of the shell's Kohn–Sham level without a hole, and its final-state part is the rest, which is negative where the hole is better screened. Satellites, multiplets and vibrations are left out.", "method": "Plane-wave PAW DFT in VASP 6.6.1, in r²SCAN, HSE06 and PBEsol, all on that one structure, with a cutoff of 450 eV, real-space projectors, Gaussian smearing of 0.05 eV, the Γ point, and the Coulomb kernel cut off across the vacuum. The PAW files are O, Zn, In_d, Ga_d and H. Each energy is the difference of two self-consistent total energies, with and without the hole (ΔSCF). The hole is spherical and has no spin, and the rest of the core is frozen. The runs have no spin. The electron leaves the slab. Our own classical correction turns the thin slab, with a hole in every cell, into a thick solid with one hole. It treats the hole as a charge in a layered dielectric (after Komsa and Pasquarello, Phys. Rev. Lett. 110, 095505, 2013), whose permittivity is the slab's own answer to a field in r²SCAN. With a hole the bands' fillings are held, with few or no empty bands, so VASP's warnings of too few bands and of their order are expected. The energy is minimised until a step gains under 3 meV, or for at most 16 steps (twice, if those still gain over 30), in PBEsol from the ground state's orbitals, and then in each other functional from the last one's. That aims at the state which grows out of the ground state, though where the hole pulls an empty level down, electrons can drift into it. Charges are Bader's, from critic2, and count the hole's own. They're only a rough guide to a shift, since a hole makes its atom's basin swell, and the border between two atoms of one element moves easily. So a species' gain of Bader electrons overstates what the hole draws from the slab, most of all where its atom is bonded to the surface. A bond here is a distance within about 0.4 Å of the sum of two covalent radii.", "scale": "The calculation gives only differences, so each functional is made to match one measured line of each element, which no shift depends on: O 1s at 539.9 eV in H2O gas (as given by Ozaki et al., 2016); Ga 2p3/2 at 1116.4 eV from the Fermi level in gallium (as given by the X-Ray Data Booklet), with HSE06 made to match r²SCAN on GaMe3 gas instead; In 3d5/2 at 443.9 eV from the Fermi level in indium (as given by the X-Ray Data Booklet), with HSE06 made to match r²SCAN on InMe3 gas instead; Zn 2p3/2 at 1021.8 eV from the Fermi level in zinc (as given by the X-Ray Data Booklet), with HSE06 made to match r²SCAN on ZnMe2 gas instead. ", "known_errors": "Our lab check was on OH, water and small molecules on oxides, half of them on TiO₂. r²SCAN missed 14 measured shifts between two lines of one element in one sample by 0.30 eV on average, or 11% of their mean size (HSE06 by 0.31 eV and PBEsol by 0.29 eV), and by 1.1 at most, and had the right sign in 14 of the 14 of 0.2 eV or more. It missed 4 distances between lines of unlike elements by 0.34 eV on average, or 0.16% (HSE06 by 0.26 eV and PBEsol by 0.53 eV), and by 0.5 at most. That met our own marks. It had no case like this one, with such a species on this sort of substrate, so these values' errors may be larger. The scale of Ga, In and Zn is set in a metallic crystal, and carries over to other materials less well. On such scales r²SCAN's binding energies of gases were off from measurements by -0.1 to +0.1 eV for Sn, -1.2 to -0.3 eV for Ti, -1.1 to -0.3 eV for Cr, +0.3 to +0.4 eV for Fe and +0.2 to +0.9 eV for Co (at most 0.3%), and no other element was tested. A distance between such a line and another element's has that error too, and shifts between like compounds should be surer. On the molecules by which we chose the PAW files, r²SCAN's shifts differed on average from those of all-electron PySCF, whose whole core relaxes, by 0.03 eV for O (2%; 8 molecules; 0.05 eV in the final-state part alone), 0.04 eV for Ga (2%; 4 molecules; 0.29 eV in the final-state part alone), 0.04 eV for In (2%; 3 molecules; 0.08 eV in the final-state part alone) and 0.14 eV for Zn (6%; 3 molecules; 0.29 eV in the final-state part alone). In tests on a few insulators and semiconductors, a line moved by 0.03 eV on average and 0.16 at most with the holes twice as far apart, at the same coverage (21 holes, in PBEsol); by 0.03 eV on average and 0.10 at most with a thicker slab (9 holes, in PBEsol); by 0.01 eV on average and 0.08 at most with a finer k-mesh (15 holes, in PBEsol); by 0.03 eV on average and 0.13 at most with a cutoff of 600 eV and exact projectors (9 holes, in r²SCAN). Between our thin slabs of one compound, the distance of the substrate's own lines from each other varies by up to about 0.4 eV (0.7 in SrTiO₃). No shift of a surface species from a free molecule was checked against measurements, and such a one also has the error of the face's vacuum level. The lines are for this coverage, and include the field of the species in the other cells. In three PBEsol tests outside metals, a quarter of the coverage moved a line by 0.14 to 0.37 eV, or 14 to 27% of the species' change to the vacuum level. A line also depends on its structure: bonds 0.02 Å shorter moved one molecule's Hf 4f by 0.22 eV.", "substrate": {"about": "Its own lines are of a hole on one atom near the clean slab's middle, which is only 5 Å under its outermost atoms, moved by their initial-state shifts to the mean of that element's atoms there.", "binding_energy_eV": {"In 3d5/2": {"r²SCAN": 448.97, "HSE06": 449.05, "PBEsol": 448.82}, "Ga 2p3/2": {"r²SCAN": 1121.72, "HSE06": 1121.84, "PBEsol": 1121.49}, "Zn 2p3/2": {"r²SCAN": 1025.85, "HSE06": 1025.97, "PBEsol": 1025.75}, "O 1s": {"r²SCAN": 534.55, "HSE06": 534.54, "PBEsol": 534.64}}, "standard_deviation_of_those_atoms'_levels_in_r²SCAN_eV": {"In": 0.35, "Ga": 0.36, "Zn": 0.21, "O": 0.43}, "electronic_permittivity_in_the_slab's_middle_in_r²SCAN": 4.0, "change_of_the_vacuum_level_from_the_clean_face's_in_r²SCAN_eV": 0.17}, "lines": [{"line": "O 1s", "atom": "O1", "which_is": "O, bonded to O and Ga of the surface", "atoms_like_it_with_itself": 1, "bond_lengths_ang": {"surface O": [1.49], "surface Ga": [1.87]}, "height_over_the_clean_face's_outermost_heavy_atom_ang": 0.3, "doubt": "Its energy was slow to settle, probably as electrons drifted into a level that the hole pulls down. So every functional's value may include some or all of that transfer, and a measured line may be split, or lie higher. ", "binding_energy_eV": {"r²SCAN": 536.29, "HSE06": 536.46, "PBEsol": 536.35}, "shifts": [{"from": "the substrate's own line", "eV": {"r²SCAN": 1.75, "HSE06": 1.93, "PBEsol": 1.7}, "initial-state_part_in_r²SCAN_eV": 0.99, "final-state_part_in_r²SCAN_eV": 0.76}, {"from": "free H2O's O bonded to 2 H", "eV": {"r²SCAN": -3.61, "HSE06": -3.44, "PBEsol": -3.55}, "initial-state_part_in_r²SCAN_eV": 0.15, "final-state_part_in_r²SCAN_eV": -3.76}], "in_r²SCAN": {"bader_charge_without_and_with_the_hole_e": [-0.64, -0.35], "species'_gain_of_bader_electrons_with_the_hole": 0.71, "correction_for_the_hole's_images_already_included_eV": 2.72}}, {"line": "O 1s", "atom": "O2", "which_is": "surface O bonded to Zn and Ga, and to O of the species", "atoms_like_it_with_itself": 1, "bond_lengths_ang": {"Zn": [1.91], "Ga": [1.97], "species O": [1.49]}, "height_over_the_clean_face's_outermost_heavy_atom_ang": -0.5, "binding_energy_eV": {"r²SCAN": 536.95, "HSE06": 536.99, "PBEsol": 537.08}, "shifts": [{"from": "the substrate's own line", "eV": {"r²SCAN": 2.41, "HSE06": 2.45, "PBEsol": 2.43}, "initial-state_part_in_r²SCAN_eV": 1.64, "final-state_part_in_r²SCAN_eV": 0.77}], "in_r²SCAN": {"bader_charge_without_and_with_the_hole_e": [-0.71, -0.42], "correction_for_the_hole's_images_already_included_eV": 2.72}}, {"line": "Ga 2p3/2", "atom": "Ga3", "which_is": "surface Ga bonded to 3 O, and to O of the species", "atoms_like_it_with_itself": 1, "bond_lengths_ang": {"O": [1.8, 1.86, 1.88], "species O": [1.87]}, "height_over_the_clean_face's_outermost_heavy_atom_ang": -1.0, "binding_energy_eV": {"r²SCAN": 1122.14, "HSE06": 1122.29, "PBEsol": 1121.91}, "shifts": [{"from": "the substrate's own line", "eV": {"r²SCAN": 0.42, "HSE06": 0.45, "PBEsol": 0.42}, "initial-state_part_in_r²SCAN_eV": -0.09, "final-state_part_in_r²SCAN_eV": 0.51}], "in_r²SCAN": {"bader_charge_without_and_with_the_hole_e": [1.88, 2.27], "correction_for_the_hole's_images_already_included_eV": 2.68}}], "agreement_of_the_functionals": {"shifts_whose_sign_they_agree_on": 4, "shifts_whose_sign_they_disagree_on": 0, "their_mean_span": "0.12 eV, or 6% of the shifts' mean size"}, "clean_face's_top_atoms'_binding_energies_in_r²SCAN_eV": ["O bonded to H, Ga and In, 2.7 Å deep: 535.99", "O bonded to H, Ga and In, 0.3 Å deep: 537.20", "Ga bonded to 4 O, 2.0 Å deep: 1121.90", "Ga bonded to 4 O, 2.5 Å deep: 1122.23", "O bonded to H and Ga, 0.0 Å deep: 536.09", "O bonded to H and Ga, 0.4 Å deep: 536.46", "O bonded to H and 2 Zn, 1.8 Å deep: 536.45", "O bonded to H, In and Zn, 0.5 Å deep: 535.83", "Ga bonded to 5 O, 1.8 Å deep: 1122.26"], "structure": {"about": "In Å, with z along the outward normal. The atoms with lines are numbered, and the rest of the species and the slab's nearest atoms follow.", "cell_ang": [[10.829, 0.0, 0.0], [0.318, 10.751, 0.0], [0.0, 0.0, 23.0]], "atoms": ["O1 0.00 0.00 0.00", "O2 1.16 0.33 -0.88", "Ga3 -1.32 -0.15 -1.33", "O -2.99 -0.70 -0.98", "O -1.15 1.49 -2.20", "O -0.35 -1.40 -2.34", "Zn 0.68 2.04 -1.58", "Ga 1.55 -1.11 -2.16", "H -3.53 0.07 -0.74", "O 2.64 0.17 -3.06", "H 3.17 0.85 -2.59", "H 1.71 -2.13 0.11", "O 2.24 -2.18 -0.70", "Ga -1.05 -3.02 -2.87", "Ga -2.50 2.76 -2.27", "O 0.47 3.67 -0.49", "O -2.27 -0.70 -4.65", "O 1.30 3.20 -3.02"]}, "run_times": ["the ground state of a slab in VASP, in PBEsol and then r²SCAN and then HSE06, with its answer to a field (106 atoms): 1,140 s on 16 vCPUs (AMD EPYC).", "a core hole of a slab in VASP, in PBEsol and then r²SCAN and then HSE06, 3 runs (106 atoms): 1,215 to 1,667 s each on 16 vCPUs (AMD EPYC)."]}